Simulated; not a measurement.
{"material": "amorphous Hf₀.₈Dy₀.₂O₁.₉ on 4H-SiC", "family": "amorphous insulators on GaN and silicon carbide", "design": {"channel": "4H-SiC", "host": "Hf", "guest": "Dy", "share": 0.2, "nitrogen": 0}, "what": "one cell of amorphous Hf₀.₈Dy₀.₂O₁.₉", "formula": "Dy6Hf24O57", "method": "Quenched from the melt with the learned potential PET-MAD, which also gave the vibrations, and relaxed with its cell in r²SCAN (our DFT code). The gap with vibrations is from one snapshot, so its difference from the gap at rest is noisy. A gap is at Γ. It passes over one filled level for every 20 anions, and up to as many empty ones that are spread over fewer than ten atoms. The optical permittivity is from r²SCAN in VASP.", "check_against_measurements": {"summary": "Barriers for holes were compared with 18 photoemission values from three groups, mostly of simple oxides on GaN. A change of insulator within one group's values was 0.63 eV off, against 1.03 eV for predicting no change, but among the metal oxides alone it was hardly better than predicting no change. Barriers for electrons failed the same check (1.6 eV off, no better than no change), and oxynitrides, the interface's own dipole and the other properties are unchecked.", "properties": {"barrier for holes": {"bar": "missed, with an error in a change of 0.63 eV, where 0.5 was allowed and predicting no change gives 1.03", "least_change_taken_as_resolved": "0.65 eV"}}, "failed": {"barrier for electrons": "an error in a change of 1.63 eV, against a bar of 0.50 and 1.60 for predicting no change"}}, "known_limit": "Against 12 measured cases on GaN and SiC, ten of this method's conduction edges were within about 0.8 eV, as often high as low. MgO's was about 3 eV too low, and that of an oxide of Al and Ti 1.5 eV too high. So a change in the barrier for electrons between insulators was no better than predicting none. Where our DFT code holds a lanthanide's 4f shell in the core, it uses pslibrary's PAW files with an added f projector. That projector was set by agreement with VASP, so a repeat in VASP isn't wholly independent.", "caveats": ["The learned potential treated Dy as Y. DFT has Dy with its 4f shell in the core, so the edges leave out any 4f levels.", "By our own rule, a cell is partly crystallised if its cations' strongest Bragg peak is over half a perfect crystal's. Glassy ones have 0.15 to 0.4 of it, and some lie between.", "The hybrid's gaps of these glasses can miss those of real films by about 2 eV either way. Silica's is 9.9 eV against a measured 8.9 (Afanas'ev and Stesmans, 2000), and MgO's barriers on GaN are 2.3 eV for holes and 0.1 for electrons, against a measured 1.2 and 2.8 (Supardan and colleagues, 2019)."], "quench_ps": 14.4, "partly_crystallised": false, "density_g_cm3": 8.75, "optical_permittivity_zz": 3.947, "gap_ev": {"r2scan": 4.532, "hse06": 5.61, "dielectric_dependent_pbe0": 6.4, "dielectric_dependent_pbe0_with_vibrations": 6.014}, "cations": {"Dy": {"anions_around": 7.333, "median_bond_angstrom": 2.343}, "Hf": {"anions_around": 6.208, "median_bond_angstrom": 2.096}}, "largest_force_left_ev_angstrom": 0.046, "structure_from_learned_potential": {"lattice_angstrom": [[10.553, 0.0, 0.0], [0.0, 10.553, 0.0], [0.0, 0.0, 10.553]], "sites_fractional": [["O", 0.4745, 0.0534, 0.3235], ["Dy", 0.8301, 0.5461, 0.7424], ["O", 0.7151, 0.0262, 0.1878], ["O", 0.4433, 0.5948, 0.0774], ["Hf", 0.4343, 0.2267, 0.2395], ["O", 0.4188, 0.8811, 0.8079], ["O", 0.1003, 0.7077, 0.3235], ["O", 0.0744, 0.2301, 0.7459], ["Hf", 0.8647, 0.8614, 0.6459], ["O", 0.2711, 0.0999, 0.847], ["Hf", 0.4036, 0.7407, 0.9531], ["Hf", 0.2863, 0.4207, 0.4321], ["O", 0.6371, 0.7379, 0.2354], ["O", 0.1869, 0.8249, 0.6025], ["Hf", 0.2269, 0.928, 0.7616], ["Hf", 0.7242, 0.6873, 0.0738], ["O", 0.0603, 0.4219, 0.0814], ["Dy", 0.777, 0.088, 0.3877], ["O", 0.6054, 0.294, 0.947], ["O", 0.7926, 0.1053, 0.9132], ["O", 0.9076, 0.9378, 0.4687], ["O", 0.2299, 0.7433, 0.8484], ["Dy", 0.0619, 0.2386, 0.2034], ["O", 0.8874, 0.768, 0.8154], ["O", 0.2467, 0.3812, 0.8386], ["Hf", 0.7547, 0.4006, 0.2977], ["Hf", 0.2814, 0.2479, 0.704], ["O", 0.8824, 0.367, 0.8413], ["O", 0.0531, 0.5643, 0.8347], ["O", 0.1709, 0.3248, 0.5596], ["O", 0.2487, 0.0668, 0.6039], ["Hf", 0.2671, 0.0801, 0.0343], ["Hf", 0.0111, 0.5867, 0.4639], ["O", 0.1375, 0.0068, 0.1636], ["Hf", 0.0571, 0.3708, 0.8982], ["O", 0.1204, 0.443, 0.3265], ["O", 0.4476, 0.5797, 0.8438], ["Hf", 0.9811, 0.2714, 0.566], ["O", 0.3807, 0.7601, 0.2794], ["O", 0.457, 0.89, 0.5296], ["O", 0.6215, 0.2704, 0.2332], ["O", 0.9082, 0.6953, 0.5709], ["O", 0.4073, 0.5805, 0.4299], ["Hf", 0.5465, 0.8202, 0.682], ["O", 0.4133, 0.6805, 0.6324], ["O", 0.8927, 0.542, 0.3036], ["O", 0.832, 0.287, 0.4255], ["O", 0.6566, 0.4128, 0.6863], ["Hf", 0.2077, 0.8381, 0.2107], ["O", 0.6967, 0.9327, 0.6839], ["Hf", 0.5024, 0.5902, 0.2632], ["Hf", 0.0981, 0.9874, 0.4967], ["O", 0.1914, 0.586, 0.5301], ["O", 0.6314, 0.1255, 0.5197], ["O", 0.6602, 0.5108, 0.1428], ["O", 0.6602, 0.6691, 0.6512], ["O", 0.2303, 0.9158, 0.3858], ["O", 0.3624, 0.2392, 0.4228], ["Dy", 0.6686, 0.2075, 0.7316], ["Hf", 0.0419, 0.7382, 0.9217], ["O", 0.9432, 0.4539, 0.5808], ["O", 0.8515, 0.2678, 0.1645], ["Hf", 0.4483, 0.0862, 0.5115], ["Hf", 0.3152, 0.7513, 0.4769], ["Dy", 0.2585, 0.5623, 0.733], ["Hf", 0.5586, 0.4754, 0.9608], ["O", 0.4613, 0.1067, 0.0804], ["Hf", 0.9679, 0.0971, 0.839], ["O", 0.3836, 0.419, 0.6173], ["O", 0.5867, 0.8011, 0.9942], ["O", 0.1594, 0.6962, 0.0826], ["Hf", 0.7111, 0.179, 0.0724], ["O", 0.7054, 0.5772, 0.9161], ["Hf", 0.5459, 0.5257, 0.5837], ["O", 0.9164, 0.6874, 0.0723], ["O", 0.3364, 0.8896, 0.0666], ["O", 0.2616, 0.2303, 0.1503], ["O", 0.8625, 0.157, 0.6652], ["Dy", 0.5311, 0.9196, 0.1803], ["Hf", 0.0451, 0.5746, 0.1845], ["O", 0.6287, 0.4987, 0.4065], ["O", 0.0607, 0.1863, 0.9874], ["O", 0.0229, 0.9731, 0.6877], ["O", 0.0402, 0.1515, 0.4148], ["O", 0.4606, 0.1777, 0.6861], ["O", 0.0862, 0.9326, 0.9059], ["O", 0.4013, 0.4191, 0.2609]]}, "structure_after_r2scan": {"lattice_angstrom": [[10.293, 0.15, -0.2], [0.15, 10.575, 0.107], [-0.2, 0.107, 10.767]], "sites_fractional": [["O", 0.5117, 0.051, 0.3374], ["Dy", 0.8315, 0.5454, 0.7468], ["O", 0.7204, 0.0207, 0.1778], ["O", 0.4341, 0.5919, 0.0799], ["Hf", 0.4368, 0.2228, 0.2462], ["O", 0.4182, 0.8716, 0.8081], ["O", 0.1089, 0.7042, 0.3213], ["O", 0.0783, 0.2356, 0.7475], ["Hf", 0.8629, 0.8676, 0.6373], ["O", 0.2711, 0.0937, 0.8491], ["Hf", 0.3958, 0.741, 0.9586], ["Hf", 0.2873, 0.4156, 0.4363], ["O", 0.6394, 0.7277, 0.2384], ["O", 0.1869, 0.826, 0.6012], ["Hf", 0.2228, 0.9282, 0.7606], ["Hf", 0.7248, 0.6794, 0.0801], ["O", 0.0641, 0.4228, 0.0821], ["Dy", 0.7438, 0.0958, 0.3804], ["O", 0.5984, 0.2943, 0.9485], ["O", 0.7935, 0.1086, 0.9119], ["O", 0.8976, 0.9574, 0.4679], ["O", 0.2238, 0.7426, 0.8451], ["Dy", 0.0641, 0.2369, 0.211], ["O", 0.8867, 0.7657, 0.8016], ["O", 0.2582, 0.3807, 0.8398], ["Hf", 0.7579, 0.4, 0.2916], ["Hf", 0.2825, 0.245, 0.7105], ["O", 0.8865, 0.3636, 0.8451], ["O", 0.0538, 0.563, 0.8363], ["O", 0.1722, 0.3288, 0.565], ["O", 0.2482, 0.066, 0.6075], ["Hf", 0.2601, 0.0847, 0.0351], ["Hf", 0.0025, 0.5891, 0.4581], ["O", 0.1349, 0.0149, 0.1653], ["Hf", 0.0657, 0.3719, 0.9033], ["O", 0.1209, 0.4395, 0.3264], ["O", 0.4459, 0.5887, 0.848], ["Hf", 0.9799, 0.2743, 0.5655], ["O", 0.3824, 0.7662, 0.2805], ["O", 0.4515, 0.8867, 0.5321], ["O", 0.6298, 0.2604, 0.2382], ["O", 0.9097, 0.7089, 0.5542], ["O", 0.4009, 0.5791, 0.4246], ["Hf", 0.543, 0.8105, 0.6838], ["O", 0.4135, 0.6725, 0.6268], ["O", 0.8912, 0.5463, 0.2902], ["O", 0.8355, 0.2821, 0.4188], ["O", 0.6624, 0.414, 0.6868], ["Hf", 0.205, 0.8409, 0.2086], ["O", 0.6871, 0.9307, 0.6715], ["Hf", 0.498, 0.5896, 0.2638], ["Hf", 0.0954, 0.9927, 0.4957], ["O", 0.1862, 0.5842, 0.5301], ["O", 0.6273, 0.1497, 0.5309], ["O", 0.6548, 0.5038, 0.1426], ["O", 0.6643, 0.6639, 0.646], ["O", 0.2212, 0.9167, 0.383], ["O", 0.3542, 0.2268, 0.4188], ["Dy", 0.6684, 0.2126, 0.7352], ["Hf", 0.0386, 0.7393, 0.9191], ["O", 0.9352, 0.4585, 0.5756], ["O", 0.8538, 0.2712, 0.1572], ["Hf", 0.4498, 0.0836, 0.5191], ["Hf", 0.3055, 0.7491, 0.4742], ["Dy", 0.2597, 0.5623, 0.7306], ["Hf", 0.5554, 0.4755, 0.9654], ["O", 0.4611, 0.1044, 0.092], ["Hf", 0.9695, 0.1037, 0.8369], ["O", 0.3915, 0.4157, 0.6152], ["O", 0.5849, 0.7968, 0.0031], ["O", 0.1648, 0.6982, 0.0826], ["Hf", 0.7136, 0.1761, 0.0694], ["O", 0.7077, 0.5723, 0.9231], ["Hf", 0.5512, 0.5238, 0.5753], ["O", 0.919, 0.6904, 0.0678], ["O", 0.333, 0.8928, 0.0671], ["O", 0.2628, 0.2335, 0.1503], ["O", 0.863, 0.1654, 0.669], ["Dy", 0.5349, 0.9168, 0.183], ["Hf", 0.0537, 0.5734, 0.1827], ["O", 0.6336, 0.4964, 0.4026], ["O", 0.0702, 0.1866, 0.986], ["O", 0.0219, 0.9766, 0.6867], ["O", 0.0549, 0.1615, 0.4189], ["O", 0.4606, 0.166, 0.693], ["O", 0.0806, 0.9335, 0.9059], ["O", 0.4065, 0.4127, 0.2695]]}, "run_times": ["r²SCAN and HSE06 on the channel's crystal in our DFT code (8 atoms): 8 s on 16 vCPUs (Intel Xeon).", "melt, quench and vibrations of the glass with PET-MAD, 6 runs (87 atoms): 1,244 to 1,996 s each on 4 vCPUs (AMD EPYC).", "r²SCAN relaxation of the glass in our DFT code, 6 runs (87 atoms): 182 to 443 s each on 16 vCPUs (Intel Xeon).", "levels of the glass in our DFT code, once with HSE06 and twice with dielectric-dependent PBE0, 6 runs (87 atoms): 542 to 656 s each on 16 vCPUs (Intel Xeon).", "melt and quench of the insulator on the channel with PET-MAD, 10 runs (267 atoms): 1,197 to 1,462 s each on 16 vCPUs (AMD EPYC).", "r²SCAN relaxation of the stack in our DFT code, 10 runs (363 atoms): 322 to 644 s each on 16 vCPUs (Intel Xeon)."]}